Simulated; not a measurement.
{"material": "amorphous Sc₀.₆Ti₀.₄O₁.₇ on monolayer MoS₂", "family": "amorphous insulators on monolayer channels", "design": {"channel": "MoS2", "host": "Sc", "guest": "Ti", "share": 0.4, "nitrogen": 0}, "what": "one periodic stack of amorphous Sc₀.₆Ti₀.₄O₁.₇ and monolayer MoS₂, with two interfaces", "formula": "Mo12Sc26Ti17H8O77S24", "method": "A stack is periodic, with one perfect trigonal prismatic sheet of 12 formula units between the two faces of a film of the insulator. The film was melted and quenched alone by the learned potential PET-MAD, with every mass set to 25 u, and four hydrogens on each face, which extra anions balance (two H₂O in an oxide). Restraints kept it within 21 Å, the anions apart, and each hydrogen on an anion near its face. That potential, with D3's dispersion, laid the sheet on the film and set the stack's height. Then r²SCAN+rVV10 relaxed its atoms for up to about eight steps at Γ, and r²SCAN at one other k-point lined up the sheet and the film's middle by the potentials at their atoms. The insulator's edges are medians over 6 cells of the glass alone, which PET-MAD quenched and r²SCAN relaxed. They are from PBE0 with 1/ε∞ of exact exchange, in one snapshot of PET-MAD's zero-point and 300 K vibrations. The sheet is cut from the 2H crystal, as r²SCAN+rVV10 relaxes that. Its edges are the free sheet's in HSE06, each moved as spin–orbit coupling moves r²SCAN's. The code is our DFT code, but for the crystal, the spin–orbit shifts and the glass's ε∞, which are VASP's.", "check_against_measurements": {"summary": "This method failed its check, against 20 barriers for holes by photoemission on MoS₂ and WS₂ of one or more layers. A change of insulator was 1.31 eV off (root mean square), where 0.5 was allowed and predicting no change gives 1.28. The values were 1.0 eV off, and the worst, one each of TiO₂ and ZnO, 2.5 eV. Three changes of channel on silica were 0.95 eV off, against 0.57. Six conduction edges by internal photoemission were from 0.4 eV too low to 1.4 eV too high. These figures are from before hydrogen was tethered to the anions in the melt. The channel's gap, which the barrier for electrons subtracts, is unchecked, as are the density, the permittivity and the bonds.", "properties": {}}, "caveats": ["The barriers rest on the dipoles of the film's faces, which the potential and the assumed amount of hydrogen set, and the standard errors leave that out. The potential feels no long-range field, and nothing keeps a film unpolarised. So a stack's barriers are for the film's middle, between faces whose own can differ by 2 eV. An insulator that is grown on a sheet may meet it quite differently, and its screening of the sheet's gap isn't included.", "A stack has a gap if r²SCAN gives it over 0.3 eV at its one k-point. The others are averaged in, and the mean is unsound if they are the majority.", "By our own rule, a cell is partly crystallised if its cations' strongest Bragg peak is over half a perfect crystal's. Glassy ones have 0.15 to 0.4 of it, and some lie between.", "The hybrid's gaps of these glasses can miss those of real films by about 2 eV either way. Silica's is 9.9 eV against a measured 8.9 (Afanas'ev and Stesmans, 2000).", "The quick quench leaves defects in some films, such as molecules of water, or silicon with under four anions."], "this_stack": {"electron_barrier_ev": 1.313, "hole_barrier_ev": 1.834, "r2scan_gap_at_one_k_point_ev": 2.138}, "mean_of_all_stacks": {"electron_barrier_ev": 1.557, "hole_barrier_ev": 1.588, "percent_with_a_gap": 100.0}, "partly_crystallised": false, "strongest_bragg_peak_of_the_cations": 0.347, "closest_pair_across_without_hydrogen": {"atoms": "S–O", "angstrom": 3.0}, "hydrogens_on_no_anion": 0, "oxygens_with_two_or_more_hydrogens": 1, "quench_ps": 14.1, "structure_from_learned_potential": {"lattice_angstrom": [[11.0, 0.0, 0.0], [-5.5, 9.526, 0.0], [0.0, 0.0, 25.305]], "sites_fractional": [["Mo", 0.1565, 0.6723, 0.0663], ["S", 0.8232, 0.3385, 0.0051], ["S", 0.8225, 0.3389, 0.1278], ["Mo", 0.323, 0.0052, 0.067], ["S", 0.9898, 0.6728, 0.0049], ["S", 0.989, 0.6738, 0.127], ["Mo", 0.1571, 0.1727, 0.0673], ["S", 0.8219, 0.8384, 0.0055], ["S", 0.8225, 0.8385, 0.1287], ["Mo", 0.3251, 0.5053, 0.0668], ["S", 0.9902, 0.1714, 0.0057], ["S", 0.9897, 0.1726, 0.1285], ["Mo", 0.4899, 0.8378, 0.0671], ["S", 0.1573, 0.505, 0.0054], ["S", 0.1579, 0.5052, 0.1271], ["Mo", 0.4892, 0.3385, 0.0668], ["S", 0.1562, 0.0068, 0.006], ["S", 0.1563, 0.0056, 0.1285], ["Mo", 0.6556, 0.6717, 0.0672], ["S", 0.323, 0.3381, 0.0055], ["S", 0.3241, 0.3391, 0.1284], ["Mo", 0.8227, 0.005, 0.0672], ["S", 0.4903, 0.672, 0.0056], ["S", 0.4901, 0.6721, 0.1288], ["Mo", 0.6559, 0.1716, 0.0666], ["S", 0.324, 0.8387, 0.0056], ["S", 0.3224, 0.8379, 0.1281], ["Mo", 0.8226, 0.5055, 0.0663], ["S", 0.4894, 0.172, 0.0054], ["S", 0.4899, 0.1724, 0.1282], ["Mo", 0.9892, 0.8397, 0.0665], ["S", 0.6555, 0.5056, 0.0054], ["S", 0.6564, 0.505, 0.1281], ["Mo", 0.9895, 0.338, 0.0666], ["S", 0.6562, 0.0045, 0.0056], ["S", 0.6558, 0.0061, 0.1283], ["O", 0.9272, 0.4529, 0.7778], ["Sc", 0.9401, 0.4022, 0.6091], ["O", 0.9882, 0.3979, 0.401], ["Ti", 0.6096, 0.0231, 0.2861], ["Sc", 0.5506, 0.4943, 0.471], ["Sc", 0.8922, 0.9319, 0.6499], ["O", 0.4384, 0.2138, 0.615], ["Sc", 0.5713, 0.1858, 0.6607], ["Sc", 0.2146, 0.2184, 0.4581], ["O", 0.876, 0.1595, 0.6409], ["Ti", 0.9946, 0.5019, 0.2914], ["O", 0.6096, 0.3078, 0.8074], ["O", 0.0022, 0.545, 0.222], ["O", 0.5209, 0.6007, 0.2959], ["O", 0.3431, 0.6755, 0.4614], ["O", 0.5964, 0.0937, 0.5248], ["O", 0.5328, 0.618, 0.4122], ["Ti", 0.3039, 0.8885, 0.7428], ["O", 0.5924, 0.8792, 0.3451], ["O", 0.8616, 0.1564, 0.4416], ["O", 0.796, 0.7861, 0.33], ["O", 0.7523, 0.6538, 0.4929], ["O", 0.5076, 0.9261, 0.4422], ["Ti", 0.9815, 0.3557, 0.4783], ["Sc", 0.3008, 0.5073, 0.6646], ["O", 0.9322, 0.5138, 0.6767], ["O", 0.3151, 0.774, 0.5533], ["O", 0.7208, 0.2832, 0.6003], ["O", 0.2878, 0.2479, 0.5362], ["Sc", 0.2983, 0.8455, 0.3315], ["Sc", 0.7985, 0.4321, 0.3953], ["O", 0.2587, 0.9954, 0.8971], ["O", 0.4698, 0.5538, 0.5348], ["O", 0.7217, 0.2229, 0.7201], ["O", 0.9583, 0.5777, 0.5766], ["Ti", 0.8356, 0.1404, 0.7129], ["Ti", 0.9452, 0.7808, 0.7511], ["O", 0.4314, 0.8394, 0.7367], ["O", 0.054, 0.95, 0.7056], ["Sc", 0.1664, 0.1191, 0.329], ["O", 0.4837, 0.0388, 0.3453], ["Ti", 0.1011, 0.874, 0.4172], ["Sc", 0.1675, 0.6032, 0.4056], ["Sc", 0.9407, 0.6319, 0.5008], ["O", 0.5216, 0.6083, 0.7014], ["O", 0.681, 0.926, 0.2506], ["O", 0.1116, 0.6543, 0.3293], ["O", 0.3471, 0.9982, 0.7998], ["Sc", 0.4352, 0.1696, 0.3891], ["O", 0.7545, 0.9314, 0.5282], ["O", 0.8403, 0.7278, 0.6782], ["Ti", 0.3355, 0.84, 0.6204], ["O", 0.373, 0.2532, 0.3288], ["O", 0.1892, 0.7485, 0.6733], ["O", 0.2654, 0.0604, 0.4397], ["O", 0.5972, 0.3695, 0.7043], ["O", 0.7113, 0.8702, 0.4273], ["O", 0.9166, 0.8138, 0.5823], ["O", 0.656, 0.1806, 0.2495], ["O", 0.388, 0.7011, 0.6367], ["O", 0.1749, 0.5001, 0.7205], ["O", 0.6201, 0.535, 0.6143], ["Ti", 0.6526, 0.5601, 0.6863], ["O", 0.1132, 0.8346, 0.4964], ["O", 0.2086, 0.9202, 0.6049], ["Sc", 0.2806, 0.5724, 0.5301], ["O", 0.0979, 0.746, 0.7632], ["O", 0.2647, 0.2125, 0.7272], ["O", 0.8239, 0.4067, 0.4832], ["O", 0.7611, 0.9516, 0.714], ["O", 0.9861, 0.1961, 0.7518], ["O", 0.2358, 0.8107, 0.4128], ["O", 0.9096, 0.259, 0.5434], ["O", 0.1579, 0.3679, 0.492], ["O", 0.5636, 0.3547, 0.5233], ["Ti", 0.9733, 0.2408, 0.3512], ["O", 0.2466, 0.174, 0.8257], ["O", 0.168, 0.9424, 0.3458], ["Sc", 0.0979, 0.9664, 0.55], ["Sc", 0.0862, 0.0959, 0.7705], ["Ti", 0.8581, 0.9962, 0.4673], ["O", 0.412, 0.8906, 0.261], ["Sc", 0.3358, 0.868, 0.4829], ["Sc", 0.7123, 0.0482, 0.5796], ["Ti", 0.0646, 0.5708, 0.7292], ["O", 0.5295, 0.9825, 0.6323], ["O", 0.149, 0.4513, 0.5976], ["Sc", 0.2473, 0.1179, 0.6589], ["Sc", 0.1123, 0.2537, 0.5691], ["O", 0.3453, 0.6869, 0.3612], ["Ti", 0.6516, 0.7834, 0.2992], ["O", 0.6663, 0.5035, 0.3908], ["O", 0.8221, 0.4291, 0.3174], ["O", 0.9476, 0.6689, 0.4174], ["Ti", 0.7545, 0.4037, 0.7547], ["O", 0.7786, 0.5847, 0.7563], ["Sc", 0.0062, 0.7197, 0.6317], ["Ti", 0.4399, 0.3597, 0.5806], ["O", 0.7852, 0.1441, 0.3348], ["Sc", 0.6934, 0.7191, 0.5611], ["Sc", 0.6627, 0.0746, 0.4013], ["Sc", 0.5603, 0.8144, 0.6848], ["Sc", 0.4, 0.1897, 0.773], ["Sc", 0.779, 0.7256, 0.4052], ["O", 0.0367, 0.0861, 0.5066], ["O", 0.6926, 0.8514, 0.6196], ["Sc", 0.4854, 0.463, 0.353], ["O", 0.1126, 0.2116, 0.3859], ["O", 0.379, 0.0574, 0.7019], ["O", 0.0866, 0.5529, 0.487], ["O", 0.405, 0.3391, 0.4261], ["O", 0.6323, 0.2383, 0.4154], ["Ti", 0.4915, 0.7608, 0.409], ["Ti", 0.6758, 0.2782, 0.5282], ["O", 0.3021, 0.3448, 0.6285], ["O", 0.9613, 0.9178, 0.4274], ["O", 0.9497, 0.8921, 0.7991], ["O", 0.0754, 0.0821, 0.6131], ["O", 0.059, 0.3776, 0.3034], ["O", 0.9986, 0.1132, 0.2961], ["H", 0.403, 0.8321, 0.2313], ["H", 0.7034, 0.2729, 0.266], ["H", 0.9209, 0.0649, 0.272], ["H", 0.0741, 0.5467, 0.1996], ["H", 0.2407, 0.1212, 0.8578], ["H", 0.3326, 0.0293, 0.923], ["H", 0.6324, 0.2715, 0.8381], ["H", 0.296, 0.9766, 0.8648]]}, "structure_after_r2scan": {"lattice_angstrom": [[11.0, 0.0, 0.0], [-5.5, 9.526, 0.0], [0.0, 0.0, 25.305]], "sites_fractional": [["Mo", 0.1524, 0.7162, 0.0651], ["S", 0.8192, 0.3823, 0.0038], ["S", 0.8187, 0.3819, 0.1272], ["Mo", 0.3197, 0.05, 0.0658], ["S", 0.9857, 0.7161, 0.0034], ["S", 0.986, 0.7174, 0.1266], ["Mo", 0.1531, 0.2167, 0.0658], ["S", 0.8194, 0.8829, 0.0038], ["S", 0.8203, 0.8829, 0.1274], ["Mo", 0.3209, 0.5497, 0.0652], ["S", 0.9861, 0.2158, 0.004], ["S", 0.9858, 0.2161, 0.1276], ["Mo", 0.4869, 0.8828, 0.0656], ["S", 0.1528, 0.5489, 0.0036], ["S", 0.1547, 0.5496, 0.1261], ["Mo", 0.4863, 0.3825, 0.0657], ["S", 0.1533, 0.0508, 0.0041], ["S", 0.1526, 0.0496, 0.1275], ["Mo", 0.6535, 0.7163, 0.0657], ["S", 0.3199, 0.3824, 0.0038], ["S", 0.3202, 0.3833, 0.1274], ["Mo", 0.8195, 0.0493, 0.0658], ["S", 0.4875, 0.7166, 0.0038], ["S", 0.4867, 0.7161, 0.1274], ["Mo", 0.6526, 0.2156, 0.0656], ["S", 0.3204, 0.8833, 0.0043], ["S", 0.3191, 0.8823, 0.1272], ["Mo", 0.8198, 0.5493, 0.0655], ["S", 0.486, 0.2159, 0.0039], ["S", 0.4865, 0.216, 0.1276], ["Mo", 0.9863, 0.8832, 0.0652], ["S", 0.6529, 0.5493, 0.004], ["S", 0.6534, 0.5493, 0.1274], ["Mo", 0.9856, 0.3822, 0.0655], ["S", 0.6532, 0.0493, 0.0039], ["S", 0.6528, 0.0493, 0.1275], ["O", 0.9235, 0.4325, 0.7783], ["Sc", 0.948, 0.3974, 0.6087], ["O", 0.9927, 0.3847, 0.4003], ["Ti", 0.6113, 0.0117, 0.2861], ["Sc", 0.5547, 0.482, 0.4721], ["Sc", 0.8966, 0.9241, 0.6505], ["O", 0.4398, 0.2004, 0.6158], ["Sc", 0.5743, 0.1739, 0.6611], ["Sc", 0.2172, 0.2094, 0.4572], ["O", 0.8768, 0.1388, 0.6417], ["Ti", 0.9919, 0.4986, 0.2893], ["O", 0.6031, 0.292, 0.8078], ["O", 0.994, 0.5598, 0.2222], ["O", 0.527, 0.5906, 0.2973], ["O", 0.3461, 0.6652, 0.4615], ["O", 0.6025, 0.0809, 0.5251], ["O", 0.5375, 0.6081, 0.4138], ["Ti", 0.3044, 0.8715, 0.7413], ["O", 0.5964, 0.8683, 0.345], ["O", 0.8627, 0.1456, 0.4449], ["O", 0.8012, 0.7789, 0.3317], ["O", 0.7566, 0.642, 0.4938], ["O", 0.5061, 0.916, 0.4403], ["Ti", 0.9833, 0.3426, 0.4784], ["Sc", 0.3034, 0.496, 0.6653], ["O", 0.9386, 0.5033, 0.6766], ["O", 0.3184, 0.7616, 0.5533], ["O", 0.7274, 0.2705, 0.6006], ["O", 0.2923, 0.2403, 0.5362], ["Sc", 0.3007, 0.8335, 0.3317], ["Sc", 0.8021, 0.4214, 0.3958], ["O", 0.1945, 0.9311, 0.8918], ["O", 0.4724, 0.5416, 0.5355], ["O", 0.7213, 0.2077, 0.7208], ["O", 0.968, 0.5728, 0.5773], ["Ti", 0.8359, 0.1263, 0.7133], ["Ti", 0.9436, 0.7654, 0.7517], ["O", 0.4366, 0.8284, 0.7374], ["O", 0.0559, 0.9366, 0.7057], ["Sc", 0.172, 0.1098, 0.3268], ["O", 0.4865, 0.0266, 0.3443], ["Ti", 0.1044, 0.8637, 0.4173], ["Sc", 0.169, 0.5909, 0.4054], ["Sc", 0.9453, 0.6202, 0.5008], ["O", 0.5248, 0.5953, 0.7012], ["O", 0.6843, 0.9159, 0.2507], ["O", 0.1129, 0.6426, 0.3297], ["O", 0.3325, 0.9709, 0.8006], ["Sc", 0.4382, 0.1554, 0.3895], ["O", 0.7598, 0.919, 0.5293], ["O", 0.8426, 0.7159, 0.6789], ["Ti", 0.3411, 0.8288, 0.6204], ["O", 0.3787, 0.2426, 0.3296], ["O", 0.1973, 0.7419, 0.6739], ["O", 0.2672, 0.0492, 0.4406], ["O", 0.608, 0.3605, 0.7022], ["O", 0.7138, 0.8639, 0.4278], ["O", 0.9206, 0.8044, 0.5839], ["O", 0.6603, 0.1722, 0.2509], ["O", 0.3922, 0.6905, 0.6375], ["O", 0.1806, 0.492, 0.7218], ["O", 0.6258, 0.5246, 0.6141], ["Ti", 0.6577, 0.5489, 0.6858], ["O", 0.117, 0.8228, 0.4966], ["O", 0.2116, 0.9093, 0.6054], ["Sc", 0.2855, 0.5614, 0.5299], ["O", 0.0941, 0.7281, 0.7624], ["O", 0.2662, 0.1967, 0.7298], ["O", 0.8276, 0.3933, 0.4842], ["O", 0.7632, 0.938, 0.7157], ["O", 0.9885, 0.1851, 0.7511], ["O", 0.2362, 0.7985, 0.4127], ["O", 0.92, 0.2505, 0.5449], ["O", 0.162, 0.3582, 0.4915], ["O", 0.5669, 0.3423, 0.5244], ["Ti", 0.9799, 0.2356, 0.3467], ["O", 0.2375, 0.1483, 0.8287], ["O", 0.1732, 0.9346, 0.3465], ["Sc", 0.1015, 0.9547, 0.5503], ["Sc", 0.0836, 0.0804, 0.7711], ["Ti", 0.8625, 0.9855, 0.4687], ["O", 0.4135, 0.8744, 0.2611], ["Sc", 0.3365, 0.8545, 0.4827], ["Sc", 0.7158, 0.0348, 0.5811], ["Ti", 0.0621, 0.5528, 0.7316], ["O", 0.5337, 0.9722, 0.6323], ["O", 0.1549, 0.4417, 0.5984], ["Sc", 0.2509, 0.1065, 0.6604], ["Sc", 0.1157, 0.2425, 0.5692], ["O", 0.3477, 0.6771, 0.3613], ["Ti", 0.6569, 0.7738, 0.2994], ["O", 0.6703, 0.4936, 0.3927], ["O", 0.8221, 0.4213, 0.3177], ["O", 0.9502, 0.6574, 0.4178], ["Ti", 0.7509, 0.387, 0.756], ["O", 0.7807, 0.5707, 0.7575], ["Sc", 0.0141, 0.714, 0.6332], ["Ti", 0.442, 0.348, 0.5812], ["O", 0.7906, 0.1338, 0.3354], ["Sc", 0.6985, 0.7081, 0.5622], ["Sc", 0.6701, 0.0626, 0.4023], ["Sc", 0.564, 0.8002, 0.6864], ["Sc", 0.3919, 0.1643, 0.7777], ["Sc", 0.7818, 0.7156, 0.4064], ["O", 0.0423, 0.077, 0.5073], ["O", 0.6949, 0.8398, 0.6206], ["Sc", 0.4906, 0.452, 0.3538], ["O", 0.1185, 0.2045, 0.3834], ["O", 0.3837, 0.0459, 0.7038], ["O", 0.0893, 0.5419, 0.4863], ["O", 0.4092, 0.3275, 0.4265], ["O", 0.637, 0.2267, 0.4145], ["Ti", 0.4952, 0.7507, 0.4089], ["Ti", 0.6786, 0.2651, 0.5292], ["O", 0.3062, 0.3327, 0.6299], ["O", 0.9635, 0.9061, 0.4289], ["O", 0.9467, 0.8778, 0.799], ["O", 0.0809, 0.0721, 0.6135], ["O", 0.0542, 0.3707, 0.2982], ["O", 0.007, 0.1078, 0.2927], ["H", 0.4076, 0.8115, 0.2334], ["H", 0.7026, 0.2627, 0.2689], ["H", 0.9299, 0.0599, 0.2682], ["H", 0.0789, 0.6044, 0.2015], ["H", 0.2195, 0.0855, 0.8589], ["H", 0.2453, 0.9281, 0.9223], ["H", 0.6275, 0.2847, 0.8438], ["H", 0.2421, 0.9189, 0.8612]]}, "definitions": "The barrier for holes is the channel's valence edge less the insulator's, and that for electrons is the insulator's conduction edge less the channel's. By our own rule, the glass's valence edge passes over one filled level for every 20 anions, which in oxides usually puts it 0.2 to 0.7 eV under the highest, and with nitrogen can put it further. Its conduction edge passes over up to as many empty levels that are spread over fewer than ten atoms.", "run_times": ["r²SCAN and HSE06 on the channel in our DFT code, 2 runs (3 to 12 atoms): 8 to 30 s each on 16 vCPUs (AMD EPYC, Intel Xeon).", "melt, quench and vibrations of the glass with PET-MAD, 6 runs (108 atoms): 1,281 to 2,616 s each on 4 vCPUs (AMD EPYC, Intel Xeon).", "r²SCAN relaxation of the glass in our DFT code, 6 runs (108 atoms): 129 to 663 s each on 16 vCPUs (AMD EPYC, Intel Xeon).", "levels of the glass in our DFT code, once with HSE06 and twice with dielectric-dependent PBE0, 6 runs (108 atoms): 391 to 522 s each on 16 vCPUs (AMD EPYC, Intel Xeon).", "melt and quench of the film with PET-MAD, 16 runs (128 atoms): 1,856 to 2,106 s each on 4 vCPUs (AMD EPYC).", "relaxation of the sheet on the film with PET-MAD and D3, 16 runs (164 atoms): 491 to 1,086 s each on 4 vCPUs (AMD EPYC).", "r²SCAN+rVV10 relaxation of the stack in our DFT code, 16 runs (164 atoms): 78 to 210 s each on 16 vCPUs (AMD EPYC, Intel Xeon)."]}